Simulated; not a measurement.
{"formula": "In8As7P", "space_group": "F-43m", "property": "point defect", "of": {"defect": "As vacancy", "site": ["As", "4a", 0, 0, 0]}, "method": {"name": "HSE06 supercell at one k-point, with the atoms held where r²SCAN+rVV10 left them after a search in PBEsol, and corrected for its size", "program": "VASP 6.6.1, with our DFT code for the band gap and the permittivities, and pydefect 0.10.1 for the correction", "known_error": "Seven anion vacancies' levels were 0.5 eV from measured ones on average."}, "notes": ["A shallow level's depth isn't the hybrid's own, since the model takes its mass and permittivity from the study in r²SCAN."], "caution": "Some of these results are doubtful; see the notes after them.", "structure": {"cell": {"a": 12.114}, "sites": [["In", "16e", 0.1251, 0.1251, 0.1251], ["In", "16e", 0.6228, 0.6228, 0.6228], ["As", "4a", 0, 0, 0], ["As", "24g", 0.5004, 0.25, 0.25], ["P", "4b", 0.5, 0.5, 0.5]], "relaxed_in": "r²SCAN+rVV10", "starting_structure": "an ordered model of a disordered alloy, made by putting other elements into a structure from the Materials Project or the Crystallography Open Database and relaxing it with the learned potential PET-OMat"}, "values": {"host_band_gap_eV": 0.53, "stable_charges": [3, 1, 0], "further_charges_may_be_stable": true, "transition_levels": [{"charges": "+3/+1", "above_valence_band_eV": 0.11, "below_conduction_band_eV": 0.42}, {"charges": "+1/0", "above_valence_band_eV": 0.53, "below_conduction_band_eV": 0.0, "kind": "shallow donor"}]}, "ground_state": {"method": "r²SCAN+rVV10", "program": "our DFT code", "energy_above_hull_meV_per_atom": 2, "magnetic_order": "none"}, "notes_on_the_results": {"notes": ["Charges from +3 to +1 were calculated, in a supercell of 64 atoms whose images lie 12.1 Å apart. There, at one mean-value k-point, away from Γ, VASP relaxed eight defect structures with PBEsol, and then, with r²SCAN+rVV10, the best at each charge that the defect held. A relaxation stops, often at its first step in the second functional, once it is predicted to gain under 4 meV more in the first or 8 meV in the second, and that gain is counted. One that runs out of steps may have up to 50 meV left. The size correction (after Kumagai and Oba) uses a static permittivity of 14.5, from our DFT code's perturbation theory with r²SCAN. That functional gives this crystal a direct gap of only 0.26 eV, so the permittivity is a rough one, from a coarse k-mesh that avoids the points of high symmetry. Of two sites it is on the one that is lowest at a charge of +3, by 0.25 eV in PBEsol. Its other charges were started only there, and on another site its levels may differ.", "VASP then ran HSE06 on three of the defect's structures and on the perfect cell, with the atoms held. Those are the states that were stable in r²SCAN or might become so, and the hybrid hasn't tested any other charge. The valence-band top is the perfect cell's highest level, moved by r²SCAN's step from its k-point to the true top, and the gap of 0.5 eV is HSE06's by our DFT code.", "As the Fermi level rises through the gap, the defect's charge goes from +3 to +1, then 0. (+3/+1) lies 0.11 eV above the valence-band top and 0.42 eV below the conduction-band bottom. It takes more than one electron at once (negative U), and there the charge +2 lies 0.23 eV higher. (+1/0) is shallow: no supercell had that charge, and a hydrogen-like model with a calculated band mass of 0.051 free-electron masses binds it by under 0.01 eV. No negative state was found to be stable in the gap.", "Counting from the valence-band top, the study from r²SCAN+rVV10's energies, in the same gap, has (+1/0) shallow, under 0.01 eV from the conduction-band bottom by a hydrogen-like model.", "At a charge of +3, its 4 nearest In (at first 2.63 Å away) move about 0.55 Å outwards. At a charge of +1, its 4 nearest In (at first 2.63 Å away) move by up to 0.5 Å outwards and 0.5 Å inwards.", "No run was made at a charge of 0, so a deeper state there isn't ruled out. No run was made at a negative charge, since the search stops where PBEsol shows no level of the defect's own for more electrons, so such a state isn't ruled out. That near the valence-band top, and at so high a charge, (+3/+1) may not lie in the gap at all, given the error of the correction for the cell's size.", "With so narrow a gap in r²SCAN the bands are far from parabolic, so the band mass is rough, and so is a shallow level's depth.", "The remaining notes are on the crystal's structure and ground state.", "In r²SCAN+rVV10, a gap as narrow as this crystal's is often half the real one, or less."]}, "run_times": {"this_property": ["Our DFT code, r²SCAN single point, 2 runs (16 atoms): 9 s (3×3×3 k-mesh) and 18 s (5×5×5 k-mesh) on 4 vCPUs (AMD EPYC).", "Our DFT code, r²SCAN single point with band energies (16 atoms, 4×4×4 k-mesh, bands at 32 k-points): 14 s on 16 vCPUs (AMD EPYC).", "Our DFT code, r²SCAN single point with band energies, 3 runs (16 atoms, 4×4×4 k-mesh): from 13 s (bands at 2 k-points) to 17 s (bands at 4 k-points) on 4 vCPUs (AMD EPYC), summing to 45 s.", "Our DFT code, HSE06 single point (16 atoms, 4×4×4 k-mesh): 1.7 min on 16 vCPUs (AMD EPYC).", "Our DFT code, HSE06 single point with band energies (16 atoms, 4×4×4 k-mesh, bands at 2 k-points): 2.8 min on 16 vCPUs (AMD EPYC).", "Our DFT code, r²SCAN DFPT permittivity and Born charges with their ground state (16 atoms, 3×3×3 k-mesh): 91 s on 16 vCPUs (AMD EPYC).", "Our DFT code, r²SCAN DFPT Γ-point phonons with their ground state (16 atoms, 3×3×3 k-mesh): 12 min on 16 vCPUs (AMD EPYC).", "pydefect, finite-size charge corrections, 14 runs: 2 to 5 s each on 4 vCPUs, summing to 43 s.", "Its runs, timed or not, include those on the perfect crystal, and the semilocal search for the defect's structures."]}}